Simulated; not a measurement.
{"formula": "TiTaNb14", "space_group": "Cmmm", "property": "Bader charges", "method": {"name": "r²SCAN, with Bader's analysis of the density", "program": "our DFT code", "known_error": "In our tests on over 100 crystals, our DFT code's and VASP's mean charges of an element differed by 0.01 e in the median, and by about 0.3 e at most, in perchlorates, where our DFT code's match a calculation with all the electrons."}, "notes": ["Sites are numbered by element in the order of the structure's list, and are given only where an element's atoms differ by 0.05 e or more.", "A Bader charge is not an oxidation state: in a salt it's usually smaller, and in an alloy it also counts how the atoms share the space.", "Our own script averages the atoms' charges, and gives any maximum of the density on a bond between two like atoms of a non-metal or metalloid to those atoms.", "Electrons between the atoms, as in an electride, count as an atom's unless the density has a maximum there.", "The values leave out spin–orbit coupling."], "structure": {"cell": {"a": 6.609, "b": 9.334, "c": 9.314}, "sites": [["Ti", "2a", 0, 0, 0], ["Ta", "2b", 0.5, 0, 0], ["Nb", "2c", 0.5, 0, 0.5], ["Nb", "2d", 0, 0, 0.5], ["Nb", "4e", 0.25, 0.25, 0], ["Nb", "4f", 0.25, 0.25, 0.5], ["Nb", "8n", 0, 0.2486, 0.2449], ["Nb", "8o", 0.2506, 0, 0.2526]], "relaxed_in": "r²SCAN", "starting_structure": "a calculated one from the Alexandria database"}, "values": {"mean_charges_e": {"Ti": 0.95, "Ta": -0.31, "Nb": -0.05}, "charges_of_unlike_sites_e": {"Nb1": -0.04, "Nb2": -0.03, "Nb3": -0.14, "Nb4": 0.02, "Nb5": -0.04, "Nb6": -0.05}, "mean_basin_volumes_Å3": {"Ti": 12.0, "Ta": 19.9, "Nb": 18.2}}, "ground_state": {"method": "r²SCAN", "program": "our DFT code", "energy_above_hull_meV_per_atom": 8, "magnetic_order": "none"}, "run_times": {"this_property": ["Our DFT code, r²SCAN single point with Bader charges (16 atoms, 768 k-points): 24 s on 16 vCPUs (AMD EPYC)."]}}